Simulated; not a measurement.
{"step": "Co(CH3NC(CH3)NCH2)(Me-amd)* → Co(Me-amd)* + CH3NC(CH3)NCH2*", "abbreviations": {"Me-amd": "N,N'-dimethylacetamidinate, C4H9N2"}, "face": "CoAl(110)", "about": "Part of a network of reactions for the thermal atomic layer deposition of CoAl on itself. The slab was cut from the crystal at rev-vdW-DF2's lattice (a = 2.839 Å), and is 6.2 Å thick, with its lowest 50% of atoms held and Al and Co outermost. It's the face that NiAl and RhAl have lowest in rev-vdW-DF2, and its surface energy is 5% above that of CoAl's own lowest, (210), at the middle of the film's range of chemical potentials. In rev-vdW-DF2's tests of this slab with Cl, CO and an adatom, a finer k-mesh than the energies' moved an energy of adsorption by up to 0.02 eV (0.8%), a wider cell (where the site was the same) by 0.006 eV (0.3%), and more held layers by 0.04 eV (1.9%), where the percentages are of those energies' mean size. The clean slab has no moment in rev-vdW-DF2, but r²SCAN+rVV10 has a magnetic state that is 41 meV an atom lower, which isn't used.", "method": "Plane-wave PAW DFT in our DFT code. rev-vdW-DF2 made the structures and vibrations, from starts that learned potentials proposed, and r²SCAN+rVV10, optB88-vdW and RPBE are single points on those structures. optB88-vdW is close kin to rev-vdW-DF2, so their agreement shows little, and RPBE has no dispersion, so it binds large fragments too weakly. A star marks what is adsorbed. Each fragment is alone in its cell on a clean face, where a film that grows is crowded and rough. Energies are electronic, with no zero-point energy unless they say so. The slab is Al56Co56, with its lowest 56 atoms held, in a cell of 1.60 nm² by 25 Å, with a dipole correction. Its k-mesh is 2×2 shifted for structures and 2×2 shifted for energies, which are extrapolated from a Gaussian smearing of 0.2 eV. Each energy had a search for lower electronic states. rev-vdW-DF2's also tested for a magnet, and the other methods have spin only where it found one. Wavenumbers are with the slab held still, so by the reduced mass the stretch of a bond to one of its atoms is too low, by up to about half where that atom is much the lighter. Reactants and products are each at their lowest found, and apart, from runs that aren't among those timed here. Atoms count as bonded within 1.22 times the sum of their covalent radii plus 0.1 Å, and hollows of different stacking aren't told apart.", "search": "The learned potential PET-MAD began 32 scans, and refined the lowest, which it also tried at 24 other places. Another learned potential climbed from 32 copies of the lowest tops. DFT tried 5 of the lowest paths, and a lower one may exist. Moves between sites and conformers are taken to be faster than the step. One calculator jumped between all these structures, which is the likely cause of any warning on its trajectory's energy.", "known_errors": ["Against 15 barriers of small molecules on Ru, Rh, Ir and NiAl, derived from measurements (three are those of functionals that match molecular beams, one of them RPBE), the mean absolute error was 0.41 eV (46% of the mean size) in rev-vdW-DF2, 0.50 (55%) in r²SCAN+rVV10, 0.35 (39%) in optB88-vdW and 0.16 (18%) in RPBE. On average rev-vdW-DF2 put the 7 from the gas 0.56 eV (77%) too low, the 5 splittings on the surface 0.29 eV (31%) too low and the 3 recombinations 0.28 eV (22%) too high. In rev-vdW-DF2, 29 differences between them of over 0.2 eV (0.87 on average) were 58% off, and 86% had the right sign. So rev-vdW-DF2 missed our pass mark (0.2 eV and 25%, with differences under 50% off and 85% right in sign). RPBE met it. Trends between faces are barely tested. No measured case had a halogen, a precursor or a large ligand, or was on Mo or a silicide.", "In all 26 whole reactions that were checked against tabulated enthalpies (of metal halides, carbonyls and RuO₄), all four methods put the way from the gaseous precursor to the film too far uphill, by a mean 1.6 to 1.9 eV a molecule (47% to 57% of the mean size). Their spread doesn't show this error, and how it's shared among the steps is unknown.", "A random 162 steps were searched again on PET-MAD alone, about three times as hard and from another seed. In rev-vdW-DF2 its top was over 0.1 eV lower (about 14% of a typical barrier) in 24, and that much higher in 11. Only 10 of the lower ones were converged saddles that lead to the products, and those were at most 0.5 eV lower.", "As a test of the program alone, VASP made r²SCAN+rVV10 single points on the same structures for 1099 steps of smaller fragments without spin. Its barriers differed from our DFT code's by a mean 0.004 eV (0.6% of their mean size), and by at most 0.03."], "outcome": "On the lowest proposed path DFT couldn't converge this step's saddle, so the barrier is only an estimate, which may be too high or too low. The top is no stationary point: DFT relaxed it with its reacting coordinates held where PET-MAD's path was highest, and with springs on any other bond within the adsorbate that was about to part. ", "reaction_energy_eV": {"rev-vdW-DF2": -0.23, "optB88-vdW": -0.27, "RPBE": 0.0, "signs": "too near zero to tell"}, "in_rev-vdW-DF2": {"apart": {"Co(CH3NC(CH3)NCH2)(Me-amd)*": "Co to 2 Al and 2 Co; C to 1 Al and 2 Co; H to 1 Co; N to 1 Al and 1 Co; N to 1 Al; N to 1 Co", "Co(Me-amd)*": "Co to 2 Al and 2 Co; N to 1 Al and 1 Co", "CH3NC(CH3)NCH2*": "C to 1 Co (×2); N to 1 Al and 1 Co (×2)"}, "at_the_top": {"bonds_to_the_slab_Å": {"Co1–Co(s)": [2.26, 2.57], "Co1–Al(s)": [2.46, 2.91], "C2–Co(s)": [2.03], "N5–Co(s)": [2.0], "N5–Al(s)": [2.05], "C6–Co(s)": [2.0], "N11–Al(s)": [1.94], "N11–Co(s)": [2.07], "N20–Al(s)": [2.03], "N26–Co(s)": [2.0]}, "own_bonds_Å": {"C2–N5": 1.48, "N5–C6": 1.4, "C6–C7": 1.51, "C6–N11": 1.44, "N11–C12": 1.48, "Co1–N20": 2.06, "C16–N20": 1.47, "Co1–C21": 2.07, "N20–C21": 1.38, "C21–C22": 1.5, "Co1–N26": 2.06, "C21–N26": 1.37, "N26–C27": 1.47}, "bader_charge_e": -2.04, "bader_charges_e": {"Co1": 0.22, "C2": 0.08, "N5": -1.24, "C6": 0.58, "C7": 0.02, "N11": -1.26, "C12": 0.31, "C16": 0.31, "N20": -1.26, "C21": 0.75, "C22": 0.03, "N26": -1.05, "C27": 0.31}, "work_function_eV": {"clean": 5.01, "with_it": 3.53}, "d_band_centre_of_the_bonded_atoms_when_clean_eV": -0.72, "moment_of_the_cell_μB": 3.14, "largest_move_of_a_slab_atom_Å": 0.27, "structure_Å": "Co1 0.00 0.00 1.71; C2 1.03 -3.33 1.77; H3 1.61 -4.05 2.36; H4 0.14 -3.06 2.34; N5 1.78 -2.10 1.45; C6 3.14 -1.94 1.75; C7 3.75 -2.73 2.89; H8 3.55 -3.81 2.80; H9 3.35 -2.38 3.86; H10 4.84 -2.60 2.89; N11 3.69 -0.63 1.51; C12 4.11 0.11 2.71; H13 5.02 -0.31 3.16; H14 4.30 1.15 2.44; H15 3.29 0.10 3.46; C16 -0.98 2.63 2.99; H17 -1.86 3.10 3.44; H18 -0.25 2.36 3.77; H19 -0.52 3.37 2.32; N20 -1.38 1.46 2.18; C21 -1.71 0.31 2.85; C22 -2.02 0.30 4.32; H23 -1.35 -0.36 4.89; H24 -1.95 1.30 4.75; H25 -3.05 -0.07 4.48; N26 -1.87 -0.80 2.06; C27 -2.31 -2.01 2.78; H28 -2.01 -2.91 2.23; H29 -1.89 -2.08 3.79; H30 -3.41 -2.03 2.83; Al(s) -1.80 1.73 0.21; Al(s) 0.60 -1.54 -0.12; Co(s) 0.57 0.97 -0.25; Co(s) -1.79 -0.82 0.06; Co(s) 0.61 -4.04 -0.09; Co(s) 2.91 -2.56 -0.14; Al(s) 2.79 0.25 0.03; Co(s) 5.05 -0.85 -0.04"}}, "notes": ["Whatever has over nine atoms other than H is in a wider cell than the rest. Each energy is taken against its own cell's clean slab."], "doubts": ["Some of these results are doubtful; see the notes after them."], "notes_on_the_results": {"doubts": ["Co(CH3NC(CH3)NCH2)(Me-amd)* has a moment, but r²SCAN+rVV10 would make the whole slab a magnet. So that method ran without spin, and its energy includes rev-vdW-DF2's change with spin, of -0.13 eV.", "Co(Me-amd)* has a moment, but r²SCAN+rVV10 would make the whole slab a magnet. So that method ran without spin, and its energy includes rev-vdW-DF2's change with spin, of -0.36 eV.", "The top has a moment, but r²SCAN+rVV10 would make the whole slab a magnet. So that method ran without spin, and its energy includes rev-vdW-DF2's change with spin, of -0.34 eV."]}, "run_times": ["a search for a fragment's poses with the learned potential PET-MAD (142 atoms): 1,295 s on 16 vCPUs (Intel Xeon).", "a search for a step's saddles with the learned potential PET-MAD (142 atoms): 2,343 s on 16 vCPUs (AMD EPYC).", "rev-vdW-DF2 search for a saddle and its ends in our DFT code, with the learned potential PET-MAD choosing the steps, 2 runs (142 atoms): 4,644 to 37,220 s each on 16 vCPUs (Intel Xeon).", "rev-vdW-DF2 relaxation of a slab in our DFT code (112 atoms): 90 s on 16 vCPUs (AMD EPYC).", "rev-vdW-DF2 single point on a slab in our DFT code, with a search for lower electronic states, 4 runs (112 to 142 atoms): 39 to 1,144 s each on 16 vCPUs (AMD EPYC).", "r²SCAN+rVV10 single point on a slab in our DFT code, with a search for lower electronic states, 2 runs (112 to 142 atoms): 229 to 254 s each on 16 vCPUs (AMD EPYC).", "optB88-vdW single point on a slab in our DFT code, with a search for lower electronic states, 2 runs (112 to 142 atoms): 59 to 3,468 s each on 16 vCPUs (AMD EPYC, Intel Xeon).", "RPBE single point on a slab in our DFT code, with a search for lower electronic states, 2 runs (112 to 142 atoms): 37 to 1,068 s each on 16 vCPUs (AMD EPYC, Intel Xeon).", "searches for saddles and their ends with a learned potential, and not DFT (142 atoms): 23 s on one shared H100.", "rev-vdW-DF2 force constants of an adsorbate by finite differences in our DFT code, 5 runs (142 atoms): 1,575 to 2,871 s each on 16 vCPUs (AMD EPYC, Intel Xeon)."]}